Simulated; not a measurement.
{"formula": "AgBiPtS3", "space_group": "P2_12_12_1", "property": "Bader charges", "method": {"name": "r²SCAN, with Bader's analysis of the density", "program": "our DFT code", "known_error": "In our tests on over 100 crystals, our DFT code's and VASP's mean charges of an element differed by 0.01 e in the median, and by about 0.3 e at most, in perchlorates, where our DFT code's match a calculation with all the electrons."}, "notes": ["Sites are numbered by element in the order of the structure's list, and are given only where an element's atoms differ by 0.05 e or more.", "A Bader charge is not an oxidation state: in a salt it's usually smaller, and in an alloy it also counts how the atoms share the space.", "Our own script averages the atoms' charges, and gives any maximum of the density on a bond between two like atoms of a non-metal or metalloid to those atoms.", "The values leave out spin–orbit coupling.", "The remaining notes are on the crystal's structure and ground state.", "r²SCAN puts Cu's and Ag's filled d levels too high, so such a compound's gap is typically 0.6 to 1.1 eV too narrow, and can close.", "With spin–orbit coupling a gap in r²SCAN is usually too narrow, so it needn't be nearer the real one than the gap without."], "caution": "The crystal's structure or ground state is in some doubt; see the notes after the results.", "structure": {"cell": {"a": 4.796, "b": 8.052, "c": 13.627}, "sites": [["Ag", "4a", 0.0392, 0.1691, 0.4453], ["Bi", "4a", 0.0677, 0.1635, 0.1279], ["Pt", "4a", 0.0124, 0.5986, 0.7445], ["S", "4a", 0.1961, 0.1076, 0.9127], ["S", "4a", 0.2306, 0.3437, 0.7115], ["S", "4a", 0.1995, 0.5758, 0.9005]], "relaxed_in": "r²SCAN", "starting_structure": "a calculated one from the Open Quantum Materials Database"}, "values": {"mean_charges_e": {"Ag": 0.43, "Bi": 1.28, "Pt": 0.18, "S": -0.63}, "charges_of_unlike_sites_e": {"S1": -0.72, "S2": -0.53, "S3": -0.64}, "mean_basin_volumes_Å3": {"Ag": 19.7, "Bi": 23.7, "Pt": 21.0, "S": 22.4}}, "ground_state": {"method": "r²SCAN", "program": "our DFT code", "energy_above_hull_meV_per_atom": 12, "magnetic_order": "none"}, "notes_on_the_results": {"notes": ["The remaining notes are on the crystal's structure and ground state.", "The crystal's relaxation moved far from the starting structure.", "The ground state's band edges weren't searched for again with spin–orbit coupling, so its gap with that may be too wide."]}, "run_times": {"this_property": ["Our DFT code, r²SCAN single point with Bader charges (24 atoms, 72 k-points): 23 s on 16 vCPUs (AMD EPYC)."]}}